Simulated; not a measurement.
{"formula": "Hg2CdSe2S", "space_group": "Cmc2_1", "property": "Seebeck coefficient against doping and temperature", "of": {"carriers": "holes"}, "method": {"name": "Boltzmann equation at a constant relaxation time, on r²SCAN's bands with spin–orbit coupling and without rVV10", "program": "The DFT code and BoltzTraP2 26.3.1", "known_error": "In our tests on six undoped semimetals at 300 K, it had the wrong sign in four, and missed the measured coefficients by 9 to 177 μV/K. In later tests with the DFT code on ScAs and WSi₂, whose bands overlap by over 1 eV, it had the right signs, and missed their small coefficients by up to 7 μV/K. In our tests on 18 doped crystals with gaps under 1 eV in r²SCAN, it missed 76 measured coefficients by 24 μV/K in the median, and nine in ten by under 100."}, "notes": ["BoltzTraP2 interpolated the bands from 86 k-points that symmetry leaves distinct, and misses further points near the edges by about 3 meV.", "The undoped values hang on the gap, and the coefficient above all on the assumption that electrons and holes have the same relaxation time.", "Each mass is that of one parabolic band with as many holes and the same conductivity or Seebeck coefficient. Those are of the holes alone, and count the undoped crystal's own among them.", "The values without an axis are for grains of all orientations side by side.", "While one sign of carrier conducts, the coefficient depends on how the relaxation time changes with energy, and not on its length. The second set of values has scattering in proportion to the density of states, which in doped crystals missed measurements by more, nearly always falling short, and sometimes had the wrong sign.", "Doping only moves the Fermi level in the static crystal's bands, which is crude at 10²¹ per cm³. Phonon drag and polarons are left out, and whether the crystal can be so doped or so heated isn't calculated."], "caution": "Some of these results are doubtful; see the notes after them.", "values": {"net_doping_per_cm3": [1e+18, 1e+19, 1e+20, 1e+21], "seebeck_coefficient_microvolt_per_K": {"300 K": [3, 287, 143, 54], "600 K": [-95, 102, 229, 99], "900 K": [-90, -26, 249, 132]}, "seebeck_coefficient_with_scattering_by_density_of_states_microvolt_per_K": {"300 K": [-181, -272, 53, 28], "600 K": [-57, -122, -201, 42], "900 K": [-41, -64, -165, -6]}, "seebeck_coefficient_by_axis_microvolt_per_K": {"a": {"300 K": [12, 274, 137, 52], "600 K": [-92, 100, 221, 93], "900 K": [-88, -26, 240, 124]}, "b": {"300 K": [0, 292, 145, 53], "600 K": [-92, 105, 229, 97], "900 K": [-87, -22, 249, 129]}, "c": {"300 K": [-6, 299, 148, 58], "600 K": [-102, 101, 237, 106], "900 K": [-96, -31, 260, 143]}}, "conductivity_over_relaxation_time_1e18_per_ohm_m_s": {"300 K": [0.091, 0.28, 2.6, 24], "600 K": [0.73, 0.53, 2.5, 23], "900 K": [1.8, 1.4, 2.6, 23]}, "conductivity_over_relaxation_time_by_axis_1e18_per_ohm_m_s": {"a": {"300 K": [0.1, 0.33, 2.8, 24], "600 K": [0.78, 0.57, 2.7, 23], "900 K": [1.8, 1.4, 2.7, 22]}, "b": {"300 K": [0.092, 0.28, 2.7, 24], "600 K": [0.74, 0.54, 2.6, 24], "900 K": [1.8, 1.4, 2.7, 23]}, "c": {"300 K": [0.077, 0.23, 2.3, 23], "600 K": [0.67, 0.47, 2.3, 23], "900 K": [1.7, 1.3, 2.5, 23]}}, "undoped_seebeck_coefficient_microvolt_per_K": {"300 K": -136, "600 K": -106, "900 K": -95}, "undoped_seebeck_coefficient_with_scattering_by_density_of_states_microvolt_per_K": {"300 K": -93, "600 K": -48, "900 K": -39}, "undoped_seebeck_coefficient_by_axis_microvolt_per_K": {"a": {"300 K": -132, "600 K": -102, "900 K": -92}, "b": {"300 K": -136, "600 K": -103, "900 K": -91}, "c": {"300 K": -141, "600 K": -113, "900 K": -100}}, "undoped_conductivity_over_relaxation_time_1e18_per_ohm_m_s": {"300 K": 0.18, "600 K": 0.83, "900 K": 1.8}, "undoped_conductivity_over_relaxation_time_by_axis_1e18_per_ohm_m_s": {"a": {"300 K": 0.2, "600 K": 0.89, "900 K": 1.9}, "b": {"300 K": 0.19, "600 K": 0.84, "900 K": 1.8}, "c": {"300 K": 0.16, "600 K": 0.77, "900 K": 1.8}}, "undoped_carriers_of_each_sign_per_cm3": {"300 K": 2.2e+17, "600 K": 1.8e+18, "900 K": 5.5e+18}, "fermi_level_below_the_valence_band_top_eV": {"300 K": [-0.07, -0.01, 0.07, 0.26], "600 K": [-0.18, -0.1, 0.03, 0.25], "900 K": [-0.26, -0.2, -0.03, 0.23]}, "conductivity_mass_in_electron_masses": {"300 K": [0.99, 1.0, 1.1, 1.2], "600 K": [1.1, 1.1, 1.1, 1.2], "900 K": [1.2, 1.2, 1.2, 1.2]}, "seebeck_mass_in_electron_masses": {"300 K": [1.0, 1.1, 1.2, 1.8], "600 K": [1.3, 1.3, 1.4, 1.8], "900 K": [1.5, 1.5, 1.5, 1.7]}, "highest_power_factor_over_relaxation_time_1e10_W_per_m_K2_s": {"300 K": 7.0, "600 K": 23, "900 K": 39}, "doping_at_that_power_factor_per_cm3": {"300 K": 1e+21, "600 K": 1e+21, "900 K": 1e+21}, "seebeck_coefficient_at_that_power_factor_microvolt_per_K": {"300 K": 54, "600 K": 99, "900 K": 132}, "with_a_coefficient_of_at_least_100_microvolt_per_K": {"highest_power_factor_over_relaxation_time_1e10_W_per_m_K2_s": {"300 K": 5.7, "600 K": 23}, "doping_at_that_power_factor_per_cm3": {"300 K": 2e+20, "600 K": 1e+21}, "seebeck_coefficient_at_that_power_factor_microvolt_per_K": {"300 K": 100, "600 K": 100}}, "gap_of_these_bands_eV": 0.08}, "structure": {"cell": {"a": 12.823, "b": 7.397, "c": 6.99}, "sites": [["Hg", "8b", 0.1622, 0.1732, 0], ["Cd", "4a", 0, 0.3433, 0.4815], ["Se", "8b", 0.1637, 0.1685, 0.618], ["S", "4a", 0, 0.3398, 0.1191]], "relaxed_in": "r²SCAN+rVV10", "starting_structure": "a calculated one from the Alexandria database"}, "ground_state": {"method": "r²SCAN+rVV10", "program": "dft", "energy_above_hull_meV_per_atom": 39, "magnetic_order": "none"}, "notes_on_the_results": {"notes": ["The undoped crystal's own electrons and holes change the coefficient by 10 μV/K or more up to 10¹⁹ per cm³ at 300 K, up to 10¹⁹ at 600 K and up to 10²⁰ at 900 K, and the second set's often at heavier doping and lower temperature too. Those values, of which some even have their sign reversed, hang on the gap, and on giving electrons and holes the same relaxation time. r²SCAN usually makes a gap too narrow. HSE06 gives these bands a gap of 0.54 eV.", "The bands have a gap of 0.08 eV, against a gap of 0.13 eV without spin–orbit coupling. A narrow gap or an overlap can change much with the method, and these results with it.", "Within 0.3 eV of their top, the valence bands have maxima at Γ (one valley), at Γ (one valley, 0.04 eV lower) and at Γ (one valley, 0.22 eV lower).", "The highest power factor is sought among the dopings of 10¹⁷ to 10²¹ per cm³ that give the coefficient the carriers' own sign, and leave the Fermi level within 0.5 eV of the gap. At 300, 600 and 900 K it is still rising at one of those limits. At 300 and 600 K its coefficient is under 100 μV/K in size, so the carriers' own conduction of heat would leave a poor thermoelectric.", "The remaining notes are on the crystal's structure and ground state.", "In r²SCAN+rVV10, a gap as narrow as this crystal's is often half the real one, or less."]}, "run_times": {"this_property": ["r²SCAN single point, 2 runs (12 atoms): 12 s (36 k-points) and 32 s (120 k-points) on 4 vCPUs (AMD EPYC).", "r²SCAN single point with band energies (12 atoms, 72 k-points, bands at 84 k-points): 37 s on 16 vCPUs (Intel Xeon).", "r²SCAN single point with band energies, 2 runs (12 atoms, 72 k-points, bands at 4 k-points): 15 to 23 s each on 4 vCPUs (AMD EPYC).", "r²SCAN+SOC single point with band energies, 4 runs (12 atoms, 72 k-points): from 21 s (bands at 4 k-points) to 49 s (bands at 62 k-points) on 16 vCPUs (AMD EPYC), summing to 2.3 min.", "BoltzTraP2, band interpolation and Boltzmann transport (12 atoms, 14 bands, 86 irreducible k-points): 7 s on 4 vCPUs (Intel Xeon).", "BoltzTraP2, band interpolation and search for valleys (12 atoms, 14 bands, 86 irreducible k-points): 6 s on 4 vCPUs (Intel Xeon).", "Together these used 54 vCPU-minutes."]}}